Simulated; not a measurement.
{"formula": "Ba3ZrV2O9", "space_group": "C2", "property": "effective masses", "method": {"name": "r²SCAN+U without spin–orbit coupling or phonons, as the bare bands' conductivity masses, averaged over each edge's carriers at 300 K", "program": "The DFT code and BoltzTraP2 26.3.1"}, "notes": ["A carrier's mass is the harmonic mean over directions.", "The distance to the next band is the least at one k-point, among the states within 0.1 eV of the edge.", "The moments are held in their order, which a real crystal may have lost at 300 K. Another order, even of nearly the same energy, can halve or double a heavy mass.", "Values are capped at 50 mₑ. A heavier mass is only rough, and the interpolation's noise can make it far too light.", "These masses can depend strongly on the U, and with the same U two codes differed by a quarter in one of our tests. Real carriers in such a crystal may hop as small polarons, which are left out.", "The remaining notes are on the crystal's structure and ground state.", "r²SCAN+U can choose the wrong magnetic order, or give one to a crystal that really has none.", "A U can give moments to a compound with one d electron that really has none, as it does the metal SrVO₃, and VO₂, whose ions really pair.", "With a U, an order of the d orbitals can distort a crystal far more than it really does."], "caution": "Some of these results are doubtful; see the notes after them.", "structure": {"cell": {"a": 9.952, "b": 5.704, "c": 7.016, "beta": 90.56}, "sites": [["Ba", "2a", 0, 0, 0], ["Ba", "4c", 0.1667, 0.4995, 0.3278], ["Zr", "2b", 0, 0.9982, 0.5], ["V", "4c", 0.1635, 0.4904, 0.8353], ["O", "2a", 0, 0.507, 0], ["O", "4c", 0.0841, 0.2593, 0.6739], ["O", "4c", 0.089, 0.7409, 0.6792], ["O", "4c", 0.1715, 0, 0.3305], ["O", "4c", 0.2459, 0.2852, 0.9919]], "relaxed_in": "r²SCAN+U (U = 1 eV on V)", "starting_structure": "a calculated one from the Alexandria database"}, "values": {"electron_mass_mₑ": 1.7, "electron_masses_by_direction_mₑ": {"along b": 0.94, "at 20° from [101]": 1.4, "along [10−1]": "over 50"}, "electron_density_of_states_mass_mₑ": 3.3, "effective_density_of_conduction_states_at_300_K_per_cm3": 1.5e+20, "distance_to_the_next_conduction_band_of_its_spin_eV": 0.04, "hole_mass_mₑ": 5.9, "hole_masses_by_direction_mₑ": {"at 5° from [10−1]": 2.9, "along b": 11, "at 15° from [101]": 14}, "hole_density_of_states_mass_mₑ": 7.7, "effective_density_of_valence_states_at_300_K_per_cm3": 5.3e+20, "distance_to_the_next_valence_band_of_its_spin_eV": 0.0}, "ground_state": {"method": "r²SCAN+U", "program": "dft", "energy_above_hull_meV_per_atom": 45, "magnetic_order": "antiferromagnetic"}, "notes_on_the_results": {"notes": ["Electrons: 0.94 mₑ along b, 1.45 at 20° from [101] and 790 along [10−1], with a harmonic mean of 1.71. Their density-of-states mass, with all bands and valleys, is 3.35 mₑ. At the edge's own wavevector, the next band of its spin lies 0.07 eV higher. Among the states within 0.1 eV of the edge, that vertical distance falls to about 0.04 eV.", "The gap of these bands, 1.12 eV, is well under HSE06's, 2.54, but HSE06 can overstate the gaps of such compounds, so either may be the nearer.", "The magnetic cell is twice as large as the crystal's primitive cell. That folds the bands, so the next band can be the same one, brought from another wavevector.", "The remaining notes are on the crystal's structure and ground state.", "The crystal's relaxation began in space group P-3m1 with 15 atoms in the primitive cell, and didn't keep that symmetry.", "The lowest calculated mixture of competing phases rests on the fitted energy of V, with which that metal's compounds are usually off by 0.1 eV for each of its atoms, and seldom by over 0.3. Alloys and other metal-rich compounds of V are left out in r²SCAN+U, and one of them might lower the mixture."], "on_the_method": {"known_error": "We have no test on magnets or on bands as narrow as its holes', whose masses depend strongly on the functional and the U, and whose real carriers often hop as small polarons."}}, "run_times": {"this_property": ["r²SCAN+U single point with band energies, 5 runs (30 atoms, 120 k-points, spin-polarised): from 68 s (bands at 40 k-points) to 4.8 min (bands at 320 k-points) on 16 vCPUs (AMD EPYC), summing to 17 min.", "BoltzTraP2, band interpolation and Boltzmann transport (30 atoms, 12 bands, 540 irreducible k-points): 6 s on 4 vCPUs (Intel Xeon).", "Together these used 4.6 vCPU-hours."]}}